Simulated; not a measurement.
{"formula": "Mg2Ni2RhO6", "space_group": "C2/m", "property": "magnetic ground state among collinear orders", "method": {"name": "r²SCAN+U (U = 2.4 eV on Ni)", "program": "dft", "known_error": "On oxides and halides with a U in our tests, it told rightly whether a magnet has a net moment or is an antiferromagnet in 158 of 184, missed measured ordered moments by 0.3 μB on average, and gave an order to 10 of 11 that really have none. Its competing phases and elements may have used any of our builds. Put on one zero, their energies agreed within 0.13 meV per atom in nine of ten, but about one magnetic run in fifty ended in another state."}, "notes": ["The moments are spins alone, and a site's is that within a sphere whose radius is about 0.4 of its atom's shortest bond. That holds only a third to three quarters of a 4d or 5d ion's spin.", "The polarisation is averaged over about 0.1 eV."], "caution": "Some of these results are doubtful; see the notes after them.", "structure": {"cell": {"a": 5.239, "b": 8.764, "c": 5.122, "beta": 110.69}, "sites": [["Mg", "4g", 0, 0.1728, 0], ["Ni", "4h", 0, 0.3408, 0.5], ["Rh", "2c", 0, 0, 0.5], ["O", "4i", 0.23, 0, 0.262], ["O", "8j", 0.2286, 0.1713, 0.7351]], "relaxed_in": "r²SCAN+U (U = 2.4 eV on Ni)", "starting_structure": "a calculated one from the Alexandria database"}, "values": {"magnetic_order": "ferrimagnetic", "kind_of_order_is_decided_in_this_method": true, "net_moment_μB_per_formula_unit": 3.0, "magnetisation_T": 0.32, "site_moments_μB": {"Ni": 1.63, "Rh": -0.42}, "spin_polarisation_at_fermi_level_percent": 100, "whole_band_gap_of_the_insulating_spin_eV": 2.54, "list_of_orders": [{"order": "parallel spins on Ni with Rh opposed", "energy_meV_per_magnetic_atom": 0}, {"order": "spins opposed in none of the Ni–Ni pairs at 2.79 Å, none at 3.07 Å and 1/4 at 5.11 Å", "energy_meV_per_magnetic_atom": 10.2}, {"order": "spins opposed in all of the Ni–Ni pairs at 2.79 Å, half at 3.07 Å and 5/8 at 5.11 Å (0.3 μB on Rh)", "energy_meV_per_magnetic_atom": 13.2}, {"order": "spins opposed in none of the Ni–Ni pairs at 2.79 Å, all at 3.07 Å and 3/4 at 5.11 Å (0.2 μB on Rh)", "energy_meV_per_magnetic_atom": 18.5}]}, "ground_state": {"method": "r²SCAN+U", "program": "dft", "energy_above_hull_meV_per_atom": 88}, "notes_on_the_results": {"notes": ["By their coarse meshes of k-points, the list's energies can be several meV off.", "This is the lowest state found from 15 collinear starts. The list's distances and energies, per Ni, are from rougher runs with fewer k-points, on the structure relaxed from parallel spins. With the two compared states relaxed and with the full k-points, the best other state whose large spins aren't parallel (spins opposed in all of the pairs at 2.79 Å, half at 3.07 Å and 5/8 at 5.11 Å) lies 9.4 meV per Ni higher. The list leaves out further states, from +24 up.", "The electrons with a U may settle in several states, and this is the lowest that a search found in this cell.", "It is a half-metal, with its gap in the minority spin.", "The crystal comes out as a metal with its U, which suits insulators: a U favours moments, and an order of charges or orbitals that would open a gap can be missed.", "The ground state leaves out spin–orbit coupling, which is strong on Rh, and can change or remove the moments, and with them the order and any gap."]}}